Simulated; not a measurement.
{"formula": "Ag7Se3S", "space_group": "Cm", "property": "orbital make-up of the electronic states", "method": {"name": "r²SCAN, with Löwdin's projections of the states", "program": "our DFT code", "known_error": "In our tests on 61 crystals, our DFT code and VASP agreed within 0.05 eV on a centre and 1 point on a share nine times in ten, but another choice of orbitals often changes a share by 10 to 60% of itself, and typically moves a centre by 0.1 eV, or by 0.3 for an early metal's d and 0.7 for a metal's p."}, "notes": ["Our DFT code projects the states on free atoms' orbitals, made orthogonal by Löwdin's method, and our own script averages over energy, so counts and shares are approximate.", "A shell's centre is the mean energy of the middle 80% of its filled states, over all its element's atoms, and its marks are the means around their 10% and 90% points. Its count includes its share of the bonds, so a formally empty shell has one too.", "Energies are from the Fermi level, and states are counted down to −12 eV, or −17 for Se 4p and S 3p. A shell may have gaps between its marks, so its centre is a mean and needn't be a level. Weight in a distant band can pull a mark far out, and the centre too.", "Densities of states are of both spins, and are converged to about 5%, except beside narrow peaks and in dips. Those at the Fermi level are averaged over about 0.1 eV, so beside a steep edge they take in its tail.", "The rest of the states lies in shells that aren't named, such as most elements' outer s, or in no orbital, as between the atoms. Most metals' empty p shells aren't projected on, so their neighbours' counts and shares take in part of that weight.", "These states are calculated without spin–orbit coupling, which would split Se 4p."], "values": {"filled_shells": {"Ag 4d": {"electrons_per_atom": 9.8, "centre_eV": -3.77, "lower_mark_eV": -5.0, "upper_mark_eV": -2.3}, "Se 4p": {"electrons_per_atom": 4.8, "centre_eV": -2.78, "lower_mark_eV": -5.2, "upper_mark_eV": -0.4}, "S 3p": {"electrons_per_atom": 4.8, "centre_eV": -3.33, "lower_mark_eV": -5.7, "upper_mark_eV": -0.7}}, "states_at_the_fermi_level_per_eV_per_atom": 0.38, "mean_states_per_eV_per_atom_in_ranges_from_the_fermi_level": {"−1.5 to 0 eV": 0.69, "−0.3 to 0 eV": 0.56, "0 to 0.3 eV": 0.22, "0 to 1.5 eV": 0.066}, "shares_at_the_fermi_level_percent": {"Se 4p": 56, "Ag 4d": 28, "S 3p": 10, "the rest": 7}, "states_at_the_fermi_level_per_eV_per_atom_of_its_element": {"Ag 4d": 0.16, "Se 4p": 0.76, "S 3p": 0.41}}, "structure": {"cell": {"a": 9.103, "b": 8.173, "c": 7.761, "beta": 122.89}, "sites": [["Ag", "2a", 0, 0, 0], ["Ag", "2a", 0.1001, 0, 0.4377], ["Ag", "2a", 0.4857, 0, 0.0657], ["Ag", "4b", 0.2932, 0.3064, 0.1258], ["Ag", "4b", 0.4735, 0.2452, 0.5966], ["Se", "2a", 0.3199, 0, 0.3209], ["Se", "4b", 0.312, 0.2387, 0.8101], ["S", "2a", 0.7885, 0, 0.3774]], "relaxed_in": "r²SCAN", "starting_structure": "a calculated one from the Alexandria database"}, "ground_state": {"method": "r²SCAN", "program": "our DFT code", "energy_above_hull_meV_per_atom": 43, "magnetic_order": "none"}, "notes_on_the_results": {"notes": ["Within 1.5 eV of the Fermi level the density of states, per eV and atom and averaged over about 0.1 eV, is highest (0.84) at −1.25 eV. Within 1.5 eV of the Fermi level it is lowest (0.002) at +0.80 eV."]}, "run_times": {"this_property": ["Our DFT code, r²SCAN single point with density of states (11 atoms, 7×7×7 k-mesh, 12×12×12 k-mesh for the density of states): 2.3 min on 16 vCPUs (AMD EPYC)."]}}